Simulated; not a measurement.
{"formula": "RbKAgI3", "space_group": "P2_1/m", "property": "electric field gradients and quadrupole couplings", "method": {"name": "r²SCAN+rVV10", "program": "dft", "known_error": "In our tests on 74 crystals, 83 quadrupole couplings of various elements lay typically 10% from the measured ones, and within 25% four times in five, though small ones can be far off."}, "notes": ["The gradients are for atoms at rest. Vzz is the tensor's principal value of largest size. A coupling is the size of eQVzz/h, for the isotope's tabulated quadrupole moment Q (Stone, IAEA, INDC(NDS)-0833, 2021). A site's number counts its element's sites in the structure's order.", "Spin–orbit coupling is left out, which can move the gradients at and beside I. In our tests it moved some heavy elements' by next to nothing, and Bi's in Bi₂Se₃ by over half.", "The remaining notes are on the crystal's structure and ground state.", "r²SCAN+rVV10 puts Cu's and Ag's filled d levels too high, so such a compound's gap is typically 1 to 2 eV too narrow, and can close.", "With spin–orbit coupling a gap in r²SCAN+rVV10 is usually too narrow, so it needn't be nearer the real one than the gap without."], "caution": "Some of these results are doubtful; see the notes after them.", "values": {"sites": {"Rb": {"Vzz_1e21_V_per_m2": 2.46, "asymmetry": 0.51, "isotope": "87Rb", "quadrupole_coupling_size_MHz": 7.96, "highest_NQR_line_MHz": 4.15}, "K": {"Vzz_1e21_V_per_m2": -0.41, "asymmetry": 0.21, "isotope": "39K", "quadrupole_coupling_size_MHz": 0.603, "highest_NQR_line_MHz": 0.304}, "Ag": {"Vzz_1e21_V_per_m2": -1.36, "asymmetry": 0.93}, "I1": {"Vzz_1e21_V_per_m2": 20.8, "asymmetry": 0.17, "Vzz_axis": "along c (towards a neighbouring Ag)", "isotope": "127I", "quadrupole_coupling_size_MHz": 347, "highest_NQR_line_MHz": 103}, "I2": {"Vzz_1e21_V_per_m2": 3.63, "asymmetry": 0.19, "Vzz_axis": "at 44° to its shortest bond (to K)", "isotope": "127I", "quadrupole_coupling_size_MHz": 60.4, "highest_NQR_line_MHz": 18.0}, "I3": {"Vzz_1e21_V_per_m2": -25.1, "asymmetry": 0.29, "Vzz_axis": "at 73° to its shortest bond (to Ag)", "isotope": "127I", "quadrupole_coupling_size_MHz": 417, "highest_NQR_line_MHz": 123}}}, "structure": {"cell": {"a": 10.352, "b": 4.701, "c": 10.509, "beta": 103.39}, "sites": [["Rb", "2e", 0.1887, 0.25, 0.2271], ["K", "2e", 0.6607, 0.25, 0.1426], ["Ag", "2e", 0.0715, 0.25, 0.5811], ["I", "2e", 0.0913, 0.25, 0.8561], ["I", "2e", 0.5614, 0.25, 0.8072], ["I", "2e", 0.7877, 0.25, 0.4817]], "relaxed_in": "r²SCAN+rVV10", "starting_structure": "a calculated one from the Alexandria database"}, "ground_state": {"method": "r²SCAN+rVV10", "program": "dft", "energy_above_hull_meV_per_atom": 26, "magnetic_order": "none"}, "notes_on_the_results": {"notes": ["By Löwdin's projections, I1's p orbital along the axis of Vzz holds 1.82 electrons, and the two across it 1.93 each on average; I2's p orbital along the axis of Vzz holds 1.91 electrons, and the two across it 1.93 each on average; I3's p orbital along the axis of Vzz holds 1.92 electrons, and the two across it 1.79 each on average. These counts move charge from anions to cations, so they compare only between sites with like neighbours, and to about 0.03 electron. In our tests an imbalance of under 0.2 electron followed the gradient poorly.", "Where the asymmetry is near 1, Vzz's sign and axis say little."]}, "run_times": {"this_property": ["r²SCAN+rVV10 single point with electric field gradients (12 atoms, 72 k-points): 17 s on 16 vCPUs (Intel Xeon).", "r²SCAN+rVV10 single point (12 atoms, 72 k-points): 17 s on 16 vCPUs (Intel Xeon).", "Together these used 9.1 vCPU-minutes."]}}